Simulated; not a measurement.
{"formula": "Ni3S2", "space_group": "R32", "property": "surface energy and work function", "of": {"face": "(1 1 -2 0)", "terminations": ["Ni, with 2 Ni at 0.67 Å beneath it as cut", "2 S, with 2 Ni at 0.72 Å beneath it as cut"]}, "method": {"name": "r²SCAN on a slab", "program": "dft", "known_error": "In our r²SCAN tests, work functions were 0.2 eV too low on average and up to 0.7 (37 faces of 16 crystals), and five elements' mean surface energies within 21% of measurement; compounds' are untested."}, "notes": ["The slab has no spin, so any moment that Ni would take up at the face is left out.", "The surface stress is rough: in our test on one face of a metal, it went from 0.8 to 1.9 N/m with the mesh and the thickness.", "The cut breaks 17.3 Ni–S (2.24 to 2.26 Å) and 8.6 Ni–Ni (2.51 Å) bonds per nm², for the two new faces together.", "The slab's two sides differ, so its energy and stress are their means, and any pair of numbers is in the order of the terminations.", "The slab is bare and stoichiometric. A learned potential (PET-OMat) chose its cut and starting positions, from which r²SCAN relaxed it, with its middle held. A reconstruction may have been missed, and no other thickness was tried."], "values": {"mean_surface_energy_J_per_m2": 1.12, "work_function_eV": [4.45, 5.63], "mean_tensile_surface_stress_averaged_over_directions_N_per_m": 0.1, "outer_atoms_move_out_from_slab_middle_A": [{"Ni": -0.33}, {"S": -0.04}]}, "structure": {"cell": {"a": 5.676, "c": 7.06}, "sites": [["Ni", "9d", 0.7449, 0, 0], ["S", "6c", 0, 0, 0.2455]], "relaxed_in": "r²SCAN", "starting_structure": "a measured one from the Crystallography Open Database", "slab": {"atoms": 30, "thickness_A": 17.0, "surface_cell": {"a": 4.03, "b": 5.73, "gamma": 89.2}}}, "ground_state": {"method": "r²SCAN", "program": "dft", "energy_above_hull_meV_per_atom": 0, "magnetic_order": "none"}, "notes_on_the_results": {"notes": ["Another cut of this face gives 1.19 J/m², as the mean of its two sides."]}, "run_times": {"this_property": ["The learned potential PET-OMat, first guess at the structure, which DFT may not use (5 atoms): 10 s on 4 vCPUs (AMD EPYC).", "The learned potential PET-OMat, screening and relaxations of candidate slabs, 3 runs (at most 112 atoms): from 63 s (1 face) to 5.0 min (12 faces) on 16 vCPUs (AMD EPYC), summing to 8.2 min.", "r²SCAN relaxation in a fixed cell, 6 runs (cell with vacuum): from 28 s (20 atoms, 81 k-points, 4 steps) to 2.9 min (60 atoms, 36 k-points, 6 steps) on 16 vCPUs (AMD EPYC), summing to 10 min.", "r²SCAN single point, 9 runs: from 33 s (20 atoms, 196 k-points, cell with vacuum) to 4.3 min (50 atoms, 70 k-points, cell with vacuum) on 16 vCPUs (AMD EPYC), summing to 14 min.", "r²SCAN single point, 3 runs (5 atoms): from 59 s (3,332 k-points) to 1.9 min (3,220 k-points) on 4 vCPUs (AMD EPYC), summing to 4.7 min.", "Together these used 8.8 vCPU-hours.", "These runs were for 6 cuts of its faces together."]}}